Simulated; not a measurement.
{"formula": "DyHI2", "space_group": "R3m", "property": "band gap", "method": {"name": "HSE06, without phonons or spin–orbit coupling, but for the values that name the coupling", "program": "our DFT code", "known_error": "In our tests on six semiconductors with 4f electrons in the core, HSE06's gap was narrower than the measured one, mostly an edge of absorption, by 0.35 eV on average and by up to 0.6."}, "notes": ["HSE06's band edges were sought on its k-mesh, at points where the ground state's bands lie at or near their edges, and where its own levels pointed to a narrower gap. So a place that symmetry doesn't fix is usually taken from those bands, and is only rough.", "Real 4f levels can lie within the gap, and absorb light below it.", "Coordinates of k are in the reciprocal axes of the conventional cell.", "The remaining notes are on the crystal's structure and ground state.", "Dy is calculated as trivalent, with its 4f electrons held in the core, so their moment and levels are left out. Its PAW file is pslibrary's, regenerated with an added f projector that was set by agreement with VASP.", "The ground state's values with spin–orbit coupling are our DFT code's without it, plus the changes that VASP finds in r²SCAN, since our DFT code can't add it with our PAW files that hold 4f electrons in the core."], "caution": "The crystal's structure or ground state is in some doubt; see the notes after the results.", "values": {"band_gap_eV": 3.66, "gap_type": "indirect", "valence_top_at": "near k = (0.02, 0.02, 1.5)", "conduction_bottom_at": "near k = (0.13, 0.13, 0)", "least_direct_gap_eV": 3.96, "least_direct_gap_at": "zone-boundary point k = (0, 0, 1.5)", "band_gap_with_spin_orbit_eV": 3.49, "least_direct_gap_with_spin_orbit_eV": 3.78}, "structure": {"cell": {"a": 3.969, "c": 23.123}, "sites": [["Dy", "3a", 0, 0, 0], ["H", "3a", 0, 0, 0.3333], ["I", "3a", 0, 0, 0.5756], ["I", "3a", 0, 0, 0.7576]], "relaxed_in": "r²SCAN+rVV10", "starting_structure": "a calculated one from the Alexandria database"}, "ground_state": {"method": "r²SCAN+rVV10", "program": "our DFT code", "energy_above_hull_meV_per_atom": 0, "band_gap_eV": 3.2, "band_gap_with_spin_orbit_eV": 3.03, "magnetic_order_without_4f_moments": "none"}, "notes_on_the_results": {"notes": ["The gap with spin–orbit coupling is HSE06's, less the 0.17 eV that the coupling takes from the gap in VASP's r²SCAN on this structure. That is only an estimate, and may be too wide, since VASP's band edges weren't searched for. The least direct gap with it is estimated in the same way. The coupling can't be added in our DFT code, since our PAW files with 4f electrons in the core are only scalar-relativistic.", "The remaining notes are on the crystal's structure and ground state.", "The crystal's relaxation began in space group Cm with 4 atoms in the primitive cell, and ended within 0.03 Å of the higher symmetry of space group R3m.", "The ground state's band edges weren't searched for again with spin–orbit coupling, so its gap with that may be too wide."]}, "run_times": {"this_property": ["Our DFT code, HSE06 single point with band energies (4 atoms, 50 k-points, bands at 4 k-points): 24 s on 16 vCPUs (Intel Xeon)."]}}